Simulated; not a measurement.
{"step": "BH2N(CH3)2* → BHN(CH3)2* + H*", "face": "W(110)", "about": "Part of a network of reactions for the thermal atomic layer deposition of W on itself. The slab was cut from the crystal at rev-vdW-DF2's lattice (a = 3.172 Å), and is 6.7 Å thick, with its lowest 50% of atoms held. In rev-vdW-DF2's tests of this slab with Cl, CO and an adatom, a finer k-mesh than the energies' moved an energy of adsorption by up to 0.04 eV (2.1%), a wider cell (where the site was the same) by 0.010 eV (0.5%), and more held layers by 0.02 eV (0.8%), where the percentages are of those energies' mean size.", "method": "Plane-wave PAW DFT in our DFT code. rev-vdW-DF2 made the structures and vibrations, from starts that learned potentials proposed, and r²SCAN+rVV10, optB88-vdW and RPBE are single points on those structures. optB88-vdW is close kin to rev-vdW-DF2, so their agreement shows little, and RPBE has no dispersion, so it binds large fragments too weakly. A star marks what is adsorbed. Each fragment is alone in its cell on a clean face, where a film that grows is crowded and rough. Energies are electronic, with no zero-point energy unless they say so. The slab is W64, with its lowest 32 atoms held, in a cell of 1.14 nm² by 25 Å, with a dipole correction. Its k-mesh is 3×3 for structures and 3×3 for energies, which are extrapolated from a Gaussian smearing of 0.2 eV. Each energy had a search for lower electronic states. rev-vdW-DF2's also tested for a magnet, and the other methods have spin only where it found one. Wavenumbers are with the slab held still, so by the reduced mass the stretch of a bond to one of its atoms is too low, by up to about half where that atom is much the lighter. Reactants and products are each at their lowest found, and apart, from runs that aren't among those timed here. Free molecules and solids were relaxed in rev-vdW-DF2 too, in cells and meshes of their own, and each method has one cutoff for them and the slab. Atoms count as bonded within 1.22 times the sum of their covalent radii plus 0.1 Å, and hollows of different stacking aren't told apart.", "search": "The learned potential PET-MAD began 18 scans and 40 guesses with the bonds half made, and refined the lowest, which it also tried at 24 other places. Another learned potential climbed from 32 copies of the lowest tops. DFT tried 3 of the lowest paths, and a lower one may exist. Moves between sites and conformers are taken to be faster than the step. One calculator jumped between all these structures, which is the likely cause of any warning on its trajectory's energy.", "known_errors": ["Against 15 barriers of small molecules on Ru, Rh, Ir and NiAl, derived from measurements (three are those of functionals that match molecular beams, one of them RPBE), the mean absolute error was 0.41 eV (46% of the mean size) in rev-vdW-DF2, 0.50 (55%) in r²SCAN+rVV10, 0.35 (39%) in optB88-vdW and 0.16 (18%) in RPBE. On average rev-vdW-DF2 put the 7 from the gas 0.56 eV (77%) too low, the 5 splittings on the surface 0.29 eV (31%) too low and the 3 recombinations 0.28 eV (22%) too high. In rev-vdW-DF2, 29 differences between them of over 0.2 eV (0.87 on average) were 58% off, and 86% had the right sign. So rev-vdW-DF2 missed our pass mark (0.2 eV and 25%, with differences under 50% off and 85% right in sign). RPBE met it. Trends between faces are barely tested. No measured case had a halogen, a precursor or a large ligand, or was on Mo or a silicide.", "A random 162 steps were searched again on PET-MAD alone, about three times as hard and from another seed. In rev-vdW-DF2 its top was over 0.1 eV lower (about 14% of a typical barrier) in 24, and that much higher in 11. Only 10 of the lower ones were converged saddles that lead to the products, and those were at most 0.5 eV lower.", "As a test of the program alone, VASP made r²SCAN+rVV10 single points on the same structures for 1099 steps of smaller fragments without spin. Its barriers differed from our DFT code's by a mean 0.004 eV (0.6% of their mean size), and by at most 0.03."], "outcome": "The top is a saddle that was converged on DFT's forces, with a negative curvature along its mode. DFT relaxations from its two sides gave the structures before and after it. Those could stop at 0.05 eV/Å, so either may be a shelf and no true minimum.", "top_above_the_reactants_eV": {"rev-vdW-DF2": 0.44, "r²SCAN+rVV10": 0.43, "optB88-vdW": 0.45, "RPBE": 0.39, "range": "0.06 eV, 14% of their mean size (0.02 eV without RPBE)"}, "top_above_the_free_molecule_eV": {"rev-vdW-DF2": -2.3, "r²SCAN+rVV10": -2.7, "optB88-vdW": -2.13, "RPBE": -1.2, "range": "1.50 eV, 72% of their mean size (0.57 eV without RPBE)", "signs": "agree"}, "reaction_energy_eV": {"rev-vdW-DF2": 0.0, "r²SCAN+rVV10": -0.11, "optB88-vdW": 0.03, "RPBE": -0.11, "range": "0.14 eV, of values near zero (0.14 eV without RPBE)", "signs": "too near zero to tell"}, "rates": {"about": "By transition-state theory, at kT/h over the highest in free energy of the top and the two sides, with no tunnelling, diffusion or count of equivalent paths. Where two fragments meet, a constant is per site, and is to be multiplied by both coverages. The adsorbate's atoms vibrate harmonically on a rigid slab, with imaginary modes and those under 50 cm⁻¹ raised to that, which understates the entropy of what is loosely bound.", "°C": [200, 300, 400], "forward": {"rev-vdW-DF2_zero_point_change_to_the_top_eV": -0.12, "rev-vdW-DF2_prefactor_over_the_top_at_300_°C_per_s": "2.7e+13", "log10_rate_constant_per_s": {"rev-vdW-DF2": [9.9, 10.6, 11.1], "r²SCAN+rVV10": [10.0, 10.7, 11.2], "optB88-vdW": [9.8, 10.5, 11.1], "RPBE": [10.4, 11.0, 11.5], "range": [0.6, 0.5, 0.4], "range_without_RPBE": [0.2, 0.2, 0.1]}}, "backward": {"rev-vdW-DF2_zero_point_change_to_the_top_eV": -0.03, "rev-vdW-DF2_prefactor_over_the_top_at_300_°C_per_s": "4.4e+12", "log10_rate_constant_per_s": {"rev-vdW-DF2": [8.2, 9.0, 9.6], "r²SCAN+rVV10": [7.2, 8.2, 8.9], "optB88-vdW": [8.4, 9.2, 9.8], "RPBE": [7.5, 8.5, 9.1], "range": [1.2, 1.0, 0.9], "range_without_RPBE": [1.2, 1.0, 0.9]}}, "from_the_gas": {"about": "Of an ideal gas that is trapped at every collision, and then either leaves or takes this step, on 15 sites a nm².", "collisions_per_site_and_s_at_10_Pa": [11000.0, 9700.0, 9000.0], "log10_chance_per_collision": {"rev-vdW-DF2": [0.0, 0.0, 0.0], "r²SCAN+rVV10": [0.0, 0.0, 0.0], "optB88-vdW": [0.0, 0.0, 0.0], "RPBE": [0.0, 0.0, 0.0], "range": [0.0, 0.0, 0.0], "range_without_RPBE": [0.0, 0.0, 0.0]}}}, "in_rev-vdW-DF2": {"apart": {"BH2N(CH3)2*": "B to 3 W; H to 1 W (×2); N to 1 W", "BHN(CH3)2*": "B to 3 W; H to 1 W; N to 1 W", "H*": "H to 3 W"}, "along_the_path": {"before": {"eV_against_the_top_on_the_structures_mesh": -0.45, "parting_B1–H3_Å": 1.3, "bonded": "B to 3 W; H to 1 W (×2); N to 1 W"}, "top": {"eV_against_the_top_on_the_structures_mesh": 0.0, "parting_B1–H3_Å": 2.11, "bonded": "B to 3 W; H to 1 W (×2); N to 1 W"}, "after": {"eV_against_the_top_on_the_structures_mesh": -0.47, "parting_B1–H3_Å": 3.44, "bonded": "B to 3 W; H to 1 W; H to 3 W; N to 1 W"}}, "at_the_top": {"bonds_to_the_slab_Å": {"B1–W(s)": [2.24, 2.3, 2.32], "H2–W(s)": [1.94], "H3–W(s)": [1.78], "N4–W(s)": [2.34]}, "own_bonds_Å": {"B1–H2": 1.31, "B1–N4": 1.49, "N4–C5": 1.48, "N4–C9": 1.48}, "bader_charge_e": -0.82, "bader_charges_e": {"B1": 0.7, "N4": -1.39, "C5": 0.3, "C9": 0.31}, "work_function_eV": {"clean": 5.02, "with_it": 4.27}, "d_band_centre_of_the_bonded_atoms_when_clean_eV": 0.0, "largest_move_of_a_slab_atom_Å": 0.1, "wavenumbers_cm-1": "581i 87 117 148 217 236 246 264 353 368 444 464 550 591 823 1002 1020 1074 1116 1129 1249 1290 1376 1401 1405 1424 1433 1445 1695 1822 2891 2905 2959 2980 2998 3010", "structure_Å": "B1 0.00 0.00 1.60; H2 -0.27 -1.23 1.96; H3 -1.76 1.15 1.78; N4 1.05 0.71 2.37; C5 0.71 1.93 3.14; H6 1.62 2.53 3.29; H7 0.29 1.65 4.12; H8 -0.03 2.53 2.60; C9 2.00 -0.11 3.16; H10 2.94 0.44 3.30; H11 1.56 -0.35 4.14; H12 2.21 -1.05 2.63; W(s) 1.45 1.01 0.09; W(s) -0.39 -1.58 0.06; W(s) -1.36 1.02 0.05"}}, "notes": ["No barrier was sought between the gas and its adsorbed state."], "run_times": ["a search for a fragment's poses with the learned potential PET-MAD (76 atoms): 312 s on 16 vCPUs (AMD EPYC).", "a search for a step's saddles with the learned potential PET-MAD (76 atoms): 551 s on 16 vCPUs (AMD EPYC).", "rev-vdW-DF2 search for a saddle and its ends in our DFT code, with the learned potential PET-MAD choosing the steps, 2 runs (76 atoms): 909 to 1,267 s each on 16 vCPUs (AMD EPYC, Intel Xeon).", "rev-vdW-DF2 relaxation of a slab in our DFT code (64 atoms): 78 s on 16 vCPUs (Intel Xeon).", "rev-vdW-DF2 single point on a slab in our DFT code, with a search for lower electronic states, 3 runs (64 to 76 atoms): 122 to 2,448 s each on 16 vCPUs (AMD EPYC, Intel Xeon).", "r²SCAN+rVV10 single point on a slab in our DFT code, with a search for lower electronic states, 2 runs (64 to 76 atoms): 151 to 344 s each on 16 vCPUs (AMD EPYC, Intel Xeon).", "optB88-vdW single point on a slab in our DFT code, with a search for lower electronic states, 2 runs (64 to 76 atoms): 45 to 76 s each on 16 vCPUs (AMD EPYC).", "RPBE single point on a slab in our DFT code, with a search for lower electronic states, 2 runs (64 to 76 atoms): 29 to 131 s each on 16 vCPUs (AMD EPYC, Intel Xeon).", "searches for saddles and their ends with a learned potential, and not DFT (76 atoms): 21 s on one shared H100.", "rev-vdW-DF2 force constants of an adsorbate by finite differences in our DFT code, 2 runs (76 atoms): 935 to 3,250 s each on 16 vCPUs (AMD EPYC, Intel Xeon)."]}